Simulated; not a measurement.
{"formula": "K2Ni3Se4", "space_group": "Fddd", "property": "band gap", "method": {"name": "HSE06, without phonons or spin–orbit coupling, but for the values that name the coupling", "program": "dft", "known_error": "In our tests on eight compounds of Cr, Fe, Co or Ni without moments, HSE06's gap was always wider than the measured one, by 0.5 to 2.3 eV, about as much as it lay above plain r²SCAN's."}, "notes": ["HSE06's band edges were sought on its k-mesh, at points where the ground state's bands lie at or near their edges, and where its own levels pointed to a narrower gap. So a place that symmetry doesn't fix is usually taken from those bands, and is only rough.", "Coordinates of k are in the reciprocal axes of the conventional cell."], "structure": {"origin_choice": 2, "cell": {"a": 6.006, "b": 10.458, "c": 26.767}, "sites": [["K", "16g", 0.125, 0.125, 0.5497], ["Ni", "8a", 0.125, 0.125, 0.125], ["Ni", "16g", 0.125, 0.125, 0.3743], ["Se", "32h", 0.1204, 0.2917, 0.0675]], "relaxed_in": "r²SCAN", "starting_structure": "a calculated one from the Materials Project"}, "values": {"band_gap_eV": 1.67, "gap_type": "indirect", "valence_top_at": "near k = (0.67, 0, 0)", "conduction_bottom_at": "near k = (0.2, 0.6, 0)", "least_direct_gap_eV": 1.89, "least_direct_gap_at": "near k = (0.27, 0.82, 0)", "band_gap_with_spin_orbit_eV": 1.67}, "ground_state": {"method": "r²SCAN", "program": "dft", "energy_above_hull_meV_per_atom": 0, "band_gap_eV": 0.63, "magnetic_order": "none"}, "notes_on_the_results": {"notes": ["Spin–orbit coupling doesn't change the gap in r²SCAN on this structure, and so is taken not to change HSE06's."]}, "run_times": {"this_property": ["HSE06 single point with band energies (18 atoms, 50 k-points, bands at 9 k-points): 61 s on 32 vCPUs (AMD EPYC).", "r²SCAN+SOC single point with band energies (18 atoms, 36 k-points, with a search for the band edges over many further k-points): 46 s on 16 vCPUs (AMD EPYC).", "Together these used 45 vCPU-minutes.", "Of these, the runs added for a study of the band edges with spin–orbit coupling (methods run: r²SCAN+SOC) used 12 vCPU-minutes.", "A calculation may also rest on runs that weren't added for it."]}}